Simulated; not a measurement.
{"formula": "BaIrO3", "space_group": "Pm-3m", "property": "sound speeds, the Debye temperature, and rough estimates of the thermal conductivity", "method": {"name": "Christoffel's equation for sound, starting from the crystal as relaxed in optB86b-vdW", "program": "VASP 6.6.1", "run_in": "optB86b-vdW", "by_quantity": ["Debye temperature, longitudinal speed of sound, transverse speed of sound: optB86b-vdW, from the elastic constants"], "in_general": "The elastic constants, from strained cells in the ground state's own method, give the speeds and the Debye temperature. Cahill's model gives the conductivity of a glass, and Slack's formula a rough one for the crystal, with no scattering calculated and the anharmonicity guessed from Poisson's ratio. In our test on 51 measured crystals, with r²SCAN's elastic constants, Slack's was typically off by a factor of 2.6, either way. The ground state's own program gives the stresses. Our own scripts fit the elastic constants to them, and apply the published formulas."}, "structure": {"cell": {"a": 4.032}, "sites": [["Ba", "1a", 0, 0, 0], ["Ir", "1b", 0.5, 0.5, 0.5], ["O", "3c", 0, 0.5, 0.5]], "relaxed_in": "optB86b-vdW", "starting_structure": "a calculated one from the Materials Project"}, "values": {"longitudinal_sound_speed_of_a_polycrystal_in_km/s": 5.31, "shear_sound_speed_of_a_polycrystal_in_km/s": 2.71, "Debye_mean_of_the_sound_speeds_in_km/s": 3.04, "highest_sound_speed_in_any_direction_in_km/s": 5.37, "lowest_sound_speed_in_any_direction_in_km/s": 2.57, "acoustic_impedance_of_a_polycrystal_in_MRayl": 50.8, "Debye_temperature_from_the_elastic_constants_in_K": 383, "least_lattice_thermal_conductivity_at_300_K_by_Cahill's_model_in_W/(m_K)": 0.95, "lattice_thermal_conductivity_at_300_K_by_Slack's_formula_in_W/(m_K)": null}, "notes_on_the_results": {"notes": ["Sound, from the elastic constants by VASP's optB86b-vdW: in a polycrystal 5.31 km/s lengthwise and 2.71 in shear, from a bulk modulus of 176 GPa, a shear modulus of 70.3 GPa and a density of 9.57 g/cm³. Its acoustic impedance is 50.8 MRayl.", "The three waves' speeds in km/s are 5.21, 2.81 and 2.81 along a. Over all directions they range from 2.57 to 5.37.", "Debye temperature: 383 K, from a mean speed of 3.04 km/s, which is over the single crystal's directions and weights the slowest waves most.", "Cahill's model gives 0.95 W/(m K) at 300 K for the conductivity that its lattice would have as a glass, which is roughly the least that it could have.", "In optB86b-vdW it is a metal, whose electrons carry and scatter heat, so Slack's estimate is left out."]}, "run_times": {"this_calculation": ["The learned potential PET-OMat, finite-difference Hessian to precondition DFT's relaxation, 2 runs (5 atoms): 1 s each on 4 vCPUs (AMD EPYC).", "VASP, optB86b-vdW relaxation in a fixed cell for the elastic constants, 2 runs (5 atoms, 17×17×17 k-mesh, 1 step): 2.8 to 2.9 min each on 16 vCPUs (AMD EPYC).", "Together these used 91 vCPU-minutes."]}}